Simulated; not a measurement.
{"formula": "Cu2Al2Te3S", "space_group": "C2", "property": "refractive index and optical absorption", "method": {"name": "r²SCAN+rVV10 by independent particles, moved to HSE06's gap, without excitons, local fields, phonons or spin–orbit coupling", "program": "dft", "known_error": "In our tests on 54 crystals with direct gaps over 1.2 eV, it missed the refractive index measured below the gap by 3% on average, while Abbe numbers were about a quarter too high, and absorption near the edge was often only half the measured."}, "notes": ["If p, d or f levels of Te form a band edge, spin–orbit coupling mixes them, which can brighten a weak or forbidden transition, though not one that parity forbids, and can shrink the spread between polarisations.", "The onsets share the error of HSE06's gap. In our tests on 80 compounds of Cu or Ag, HSE06 missed the measured gap by 0.35 eV on average, and was usually too narrow.", "The remaining notes are on the crystal's structure and ground state.", "r²SCAN+rVV10 puts Cu's and Ag's filled d levels too high, so such a compound's gap is typically 0.6 to 1.1 eV too narrow, and can close."], "caution": "Some of these results are doubtful; see the notes after them.", "structure": {"cell": {"a": 12.879, "b": 5.823, "c": 5.836, "beta": 116.21}, "sites": [["Cu", "4c", 0.1137, 0, 0.8369], ["Al", "4c", 0.1178, 0.4522, 0.387], ["Te", "2a", 0, 0.7277, 0], ["Te", "4c", 0.2496, 0.7212, 0.7611], ["S", "2b", 0, 0.229, 0.5]], "relaxed_in": "r²SCAN+rVV10", "starting_structure": "a calculated one from the Open Quantum Materials Database"}, "values": {"refractive_index_at_long_wavelengths": 2.75, "electronic_permittivity": 7.57, "refractive_index_at_589_nm": 3.04, "refractive_index_at_589_nm_by_polarisation": {"along b": 3.01, "at 16° from c": 3.04, "at 42° from a": 3.06}, "birefringence_at_long_wavelengths": 0.017, "birefringence_at_589_nm": 0.047, "abbe_number": null, "onset_of_direct_absorption_at_1_per_μm_eV": 2.31, "onset_above_band_gap_eV": 0.25, "onset_of_direct_absorption_at_10_per_μm_eV": 3.12, "direct_absorption_at_589_nm_per_μm": 0.22, "efficiency_of_an_ideal_solar_cell_0.5_μm_thick_by_direct_absorption_percent": 14.4}, "ground_state": {"method": "r²SCAN+rVV10", "program": "dft", "energy_above_hull_meV_per_atom": 33, "magnetic_order": "none"}, "notes_on_the_results": {"notes": ["Every transition is moved up by 0.64 eV, which makes the least direct gap 2.06 eV, as in HSE06. That is also its band gap.", "The transition across r²SCAN+rVV10's least direct gap, at Γ, is weak: its Kane energy 2|p|²/m is 0.87 eV, as a mean over polarisations. The first transition at that point whose mean Kane energy is 1 eV or more lies 0.21 eV higher.", "Some polarisation reaches 1 per μm at 2.17 eV, and at 2.42 eV all of them do, a spread of 0.25 eV. The first polarisation lies at 53° from a and the last nearly perpendicular to the ab plane, 42° apart.", "Up to 9 eV, the mean ε₂, smoothed, has peaks of 12 at 4.6 eV and 12 at 6.2 eV.", "Light of 589 nm lies above the direct gap, so the index there is the real part of a complex one, which we haven't tested and which can change fast with the wavelength. The mean index rises by 0.2471 from 656 to 486 nm, for an Abbe number of 8.3, which doesn't count, since the crystal absorbs at or near those wavelengths.", "Sunlight (AM1.5G) offers 13.2 mA/cm² above the band gap of 2.06 eV, of which a film 500 nm thick on a mirror, with no reflection at its front, absorbs 8.9. With only the radiative loss of a perfect absorber with that gap, a film's efficiency would be 14.4%.", "Spin–orbit coupling, which is left out, narrows the least direct gap by 0.12 eV, and may move the onsets by as much."]}, "run_times": {"this_property": ["HSE06 single point with band energies (8 atoms, 75 k-points, bands at 4 k-points): 48 s on 16 vCPUs (Intel Xeon).", "r²SCAN+rVV10 single point with independent-particle optics, 2 runs (8 atoms, 96 k-points): 39 s (1 k-point for the optics, 13 empty bands) and 6.1 min (37 empty bands) on 4 vCPUs (AMD EPYC).", "Together these used 40 vCPU-minutes."]}}